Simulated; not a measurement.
{"formula": "La6Rh2PtN", "space_group": "R3", "property": "plasma frequency and Fermi velocity", "method": {"name": "r²SCAN", "program": "The DFT code and BoltzTraP2 26.3.1", "known_error": "In our tests on 28 metals, its plasma frequencies missed the measured ones by 13% in the median and were mostly too high, most of all in the magnets Fe and FeSn, at 1.7 and 2.6 times the measured."}, "notes": ["BoltzTraP2 interpolated the bands from 1074 irreducible k-points. The sums over the Fermi surface are at 300 K, without spin–orbit coupling. The plasma frequency is Drude's, unscreened. All electrons are taken to have one mean free path λ, which isn't calculated. Correlations that make electrons heavier are left out."], "structure": {"cell": {"a": 7.05, "c": 19.639}, "sites": [["La", "9b", 0.0042, 0.7031, 0], ["La", "9b", 0.0137, 0.3136, 0.1601], ["Rh", "3a", 0, 0, 0.4125], ["Rh", "3a", 0, 0, 0.8983], ["Pt", "3a", 0, 0, 0.587], ["N", "3a", 0, 0, 0.0861]], "relaxed_in": "r²SCAN", "starting_structure": "a calculated one from the Alexandria database"}, "values": {"plasma_frequency_eV": 1.43, "rms_fermi_velocity_1e5_m_per_s": 1.62, "resistivity_times_mean_free_path_1e-16_ohm_m2": 41.3, "lowest_plasma_frequency_eV": 1.39, "highest_plasma_frequency_eV": 1.45, "resistivity_times_mean_free_path_along_best_axis_1e-16_ohm_m2": 40.5, "resistivity_times_mean_free_path_along_worst_axis_1e-16_ohm_m2": 43.0}, "ground_state": {"method": "r²SCAN", "program": "dft", "energy_above_hull_meV_per_atom": 96, "magnetic_order": "none"}, "notes_on_the_results": {"notes": ["The plasma frequency is 1.45 eV in the ab plane and 1.39 along c, with a root mean square of 1.43. On their own k-mesh, these sums have 0.84 states per eV and atom at the Fermi level.", "The resistivity times λ is 40.5 × 10⁻¹⁶ Ω m² in the ab plane and 43.0 along c, with a harmonic mean of 41.3."]}, "run_times": {"this_property": ["r²SCAN single point with band energies, 7 runs (10 atoms, 196 k-points): from 19 s (bands at 56 k-points) to 84 s (bands at 1,074 k-points) on 16 vCPUs (AMD EPYC), summing to 5.6 min.", "BoltzTraP2, band interpolation and Boltzmann transport, 4 runs (10 atoms, 5 bands): from 3 s (56 irreducible k-points) to 8 s (1,074 irreducible k-points) on 4 vCPUs (AMD EPYC), summing to 17 s.", "Together these used 91 vCPU-minutes."]}}